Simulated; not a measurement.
{"material": "amorphous SiO₂/largely crystalline HfO₂ with an oxide layer of 75% Yb and 25% Sr", "family": "dipole layers between amorphous silica and largely crystalline hafnia", "design": {"dopant": "Yb", "codopant": "Sr", "share": 25}, "added_cations_1e14_per_cm2": {"Sr": 1.81, "Yb": 5.44}, "method": "Learned potentials made this structure. NEP89 quenched the two films, and PET-MAD relaxed them, and then, with every mass set to 25 u, melted the middle of the stack at 5000 K, held it at 3200 K for 4.5 ps, cooled it to 1400 K in 9 ps and then to 100 K, and relaxed it. r²SCAN in VASP at 420 eV (PAW, Γ point, dipole correction) then relaxed it for up to 12 steps, towards 0.12 eV/Å. Atoms tagged 0 stayed where the potentials put them, and those tagged 2 moved as one body. A threshold shift is the vacuum step of a blank, which is the same stack with a layer of HfO₂, less this stack's. The learned potential is poor for open 4f shells, so it melted Lu in place of Yb, and only the DFT relaxation tells the two apart. There Yb is trivalent, with its 4f electrons held in the core, so their levels are left out of the gap. Our DFT code has no PAW file of Eu, Gd or Yb with 4f in the core, so VASP calculated these cells. The undoped ones are our DFT code's.", "check_against_measurements": "This method missed its check: for six elements, differences between mean shifts were 0.32 V off, where 0.25 was allowed and predicting no change gives 0.44. That supports a large change's direction, and not its size. The other quantities are unchecked. Measured with Sr alone, in other stacks: the most negative of five caps of unknown dose (Kirsch et al., Applied Physics Letters, 2008), whose shifts were 0.25 to 0.6 V in size (Sivasubramani et al., VLSI Symposium 2007). No measured shift was compared for Yb.", "limits": "There is no silicon channel, gate metal or fixed charge, and the layer was put at the interface by hand. The potentials have no explicit long-range electrostatics. PET-MAD's energies favour large dipoles more than r²SCAN's do, so it probably exaggerates differences between layers. The slab's free faces can set its gap. The melt's height is fixed by an assumed volume for each oxide, which the added thickness mostly repeats.", "note": "This is one small glass. Its step scatters from glass to glass by 0.6 to 1.2 V, depending on the layer, so only the mean of many is a prediction. A state's shares are of its weight inside VASP's PAW spheres, and another division would give other shares.", "zero_of_the_shifts": "The blank only adds HfO₂ to HfO₂, which should shift nothing, yet its vacuum step lies 0.26 ± 0.05 V from that of the stack with no layer, for an unknown cause. So the zero of these shifts is unsure by about that much, and those from the blank were mostly more negative than the measured ones.", "threshold_shift_of_all_cells_V": {"mean": -0.468, "standard_error": 0.078, "cells": 127, "mean_from_the_stack_with_no_layer": -0.205}, "r2SCAN": {"vacuum_step_hafnia_less_silica_eV": -1.37, "slab_gap_eV": 3.574, "highest_filled_state_shares": {"O": 0.92, "Si": 0.0, "Hf": 0.07, "Sr": 0.0, "Yb": 0.01}, "lowest_empty_state_shares": {"O": 0.15, "Si": 0.0, "Hf": 0.84, "Sr": 0.0, "Yb": 0.01}, "threshold_shift_V": -0.31, "largest_force_left_eV_per_angstrom": 0.159, "dopants": {"Sr": {"effective_coordination_number": 5.04, "oxygen_bond_angstrom": 2.56, "share_of_its_oxygens_on_Si": 0.56, "share_of_its_oxygens_on_Hf": 0.67}, "Yb": {"effective_coordination_number": 5.35, "oxygen_bond_angstrom": 2.209, "share_of_its_oxygens_on_Si": 0.5, "share_of_its_oxygens_on_Hf": 0.54}}, "Si_O_Si_bridges": 40, "oxygens_on_one_Si": 16, "O_O_bonds": 0}, "structure_from_the_learned_potentials": {"cell_angstrom": [10.5, 10.5, 29.0], "elements": "O O Si O O Si O Si Si O O O Si O O O O O O O O O O Si O O O O O Si Si O Si Si O O O O Si O O O O Si Si O Si Si Si O O Si Si O Si O O O Si O O O Si O Si O O Si O O O Si O O Hf O O O Hf O Hf O O O O O O Hf O O Hf O O O O O Hf O Hf O Hf O Hf O Hf Hf O Hf Hf Hf O Hf O O Hf O O Hf O Hf O Hf O O O O O O O O Hf Hf O Hf O O O O Hf O Hf O O O O Sr O O Yb O Yb O O O Yb O O O Yb Yb O Sr Yb", "tags": "1011100100000111101111000110011001011110001000101000001011010010000110101212212112111221121111211222112222122221212121221122122111121112222112121111111111111111111", "positions_angstrom": [[7.187, 0.281, 13.512], [4.267, 9.809, 8.77], [2.332, 2.658, 10.617], [9.865, 2.312, 13.598], [0.96, 2.145, 11.54], [1.011, 0.326, 6.723], [6.202, 9.382, 6.85], [7.798, 0.146, 12.034], [4.406, 6.244, 7.192], [1.91, 1.123, 5.622], [3.037, 5.492, 7.582], [6.726, 3.792, 5.162], [10.164, 8.204, 6.61], [1.172, 6.65, 9.965], [9.434, 0.307, 11.905], [3.49, 9.988, 13.083], [8.712, 3.661, 11.442], [7.624, 4.59, 7.58], [2.514, 9.537, 10.563], [4.072, 4.736, 15.661], [2.367, 7.724, 12.231], [2.921, 1.4, 9.814], [8.337, 10.475, 7.84], [10.288, 6.881, 9.152], [7.386, 8.302, 8.889], [1.992, 3.782, 9.431], [7.59, 9.178, 11.339], [5.408, 3.419, 7.444], [9.9, 5.67, 8.146], [3.347, 8.977, 11.836], [4.696, 3.242, 15.98], [10.489, 1.35, 7.428], [3.357, 1.663, 6.148], [2.248, 6.458, 11.156], [8.288, 2.269, 6.509], [1.831, 5.22, 12.093], [3.776, 6.3, 10.576], [10.072, 5.263, 14.184], [7.688, 7.861, 10.399], [9.252, 4.658, 5.658], [2.946, 2.609, 7.429], [0.332, 9.541, 5.997], [6.604, 6.742, 10.864], [2.288, 4.052, 7.758], [7.985, 3.82, 6.19], [8.599, 2.178, 9.144], [7.817, 2.784, 10.438], [4.647, 9.438, 7.229], [2.852, 10.408, 9.252], [0.233, 6.815, 5.975], [1.908, 10.267, 7.947], [6.268, 4.406, 8.433], [8.918, 1.454, 7.747], [4.84, 5.424, 5.826], [10.266, 6.602, 15.101], [10.433, 8.205, 8.224], [4.833, 8.381, 11.632], [6.567, 3.711, 9.855], [7.622, 9.087, 7.504], [9.153, 7.125, 10.311], [4.16, 0.255, 6.376], [5.475, 5.844, 8.4], [0.034, 1.162, 12.681], [4.175, 7.852, 6.982], [10.364, 5.351, 6.614], [8.543, 8.26, 6.451], [1.026, 4.237, 6.757], [5.101, 6.758, 11.491], [5.01, 5.879, 12.822], [4.233, 2.712, 5.232], [7.2, 1.47, 11.22], [5.255, 3.833, 5.847], [0.624, 6.001, 16.404], [6.611, 0.809, 23.777], [7.857, 2.184, 19.921], [6.614, 4.308, 23.787], [1.36, 0.807, 23.778], [10.145, 7.685, 20.219], [2.655, 9.549, 23.409], [7.645, 4.354, 19.856], [8.568, 6.052, 20.036], [9.381, 2.556, 22.018], [5.127, 0.707, 20.193], [3.999, 2.456, 17.265], [7.803, 0.106, 19.465], [9.053, 7.808, 23.83], [6.659, 6.055, 21.826], [4.291, 2.528, 19.327], [1.203, 9.7, 18.948], [6.656, 9.558, 21.82], [3.136, 5.663, 19.922], [10.241, 0.952, 20.23], [1.088, 2.169, 17.405], [3.186, 6.263, 18.053], [6.66, 2.565, 21.824], [4.757, 4.38, 20.198], [2.338, 0.448, 17.43], [1.408, 6.053, 21.826], [2.658, 2.552, 23.412], [6.612, 7.81, 23.779], [6.084, 9.4, 19.205], [10.409, 4.385, 20.257], [7.907, 9.555, 23.404], [4.128, 9.551, 22.018], [10.494, 0.806, 22.304], [7.908, 2.554, 23.408], [3.929, 9.793, 18.278], [7.908, 6.055, 23.411], [2.657, 6.05, 23.413], [10.493, 7.805, 22.305], [3.801, 7.802, 23.836], [2.14, 9.034, 14.686], [3.806, 4.301, 23.838], [2.337, 7.608, 19.932], [5.242, 7.803, 22.308], [6.36, 2.552, 18.702], [4.13, 6.053, 22.025], [9.611, 9.538, 19.533], [1.36, 7.802, 23.781], [10.497, 4.306, 22.308], [4.9, 8.141, 20.198], [3.0, 9.452, 20.046], [9.052, 0.803, 23.829], [9.379, 9.557, 22.012], [1.6, 9.168, 16.588], [3.8, 0.797, 23.831], [1.41, 2.562, 21.824], [3.053, 0.406, 15.502], [6.29, 3.301, 16.192], [2.434, 3.87, 19.406], [7.936, 7.455, 17.258], [5.247, 4.305, 22.312], [8.85, 3.654, 16.102], [0.721, 2.664, 19.414], [2.603, 1.272, 19.448], [4.133, 2.555, 22.024], [1.406, 9.554, 21.822], [9.056, 4.304, 23.832], [5.242, 0.803, 22.306], [9.557, 8.671, 17.761], [7.637, 4.094, 17.587], [1.363, 4.305, 23.786], [9.172, 2.732, 18.596], [9.38, 6.056, 22.022], [0.676, 7.738, 14.413], [5.437, 9.875, 15.003], [6.543, 5.888, 17.156], [8.949, 5.836, 18.112], [1.092, 7.613, 17.997], [7.588, 7.832, 19.435], [0.42, 3.797, 15.929], [3.798, 8.014, 15.171], [1.054, 0.259, 13.532], [4.56, 2.584, 14.465], [0.015, 4.108, 12.541], [1.761, 3.378, 14.249], [3.346, 2.965, 11.849], [8.803, 7.184, 15.504], [3.502, 4.53, 13.446], [4.573, 6.588, 16.573], [6.326, 8.776, 17.235], [7.54, 2.824, 14.122], [2.823, 1.561, 13.67]]}, "structure_after_r2SCAN": {"cell_angstrom": [10.5, 10.5, 29.0], "elements": "O O Si O O Si O Si Si O O O Si O O O O O O O O O O Si O O O O O Si Si O Si Si O O O O Si O O O O Si Si O Si Si Si O O Si Si O Si O O O Si O O O Si O Si O O Si O O O Si O O Hf O O O Hf O Hf O O O O O O Hf O O Hf O O O O O Hf O Hf O Hf O Hf O Hf Hf O Hf Hf Hf O Hf O O Hf O O Hf O Hf O Hf O O O O O O O O Hf Hf O Hf O O O O Hf O Hf O O O O Sr O O Yb O Yb O O O Yb O O O Yb Yb O Sr Yb", "tags": "1011100100000111101111000110011001011110001000101000001011010010000110101212212112111221121111211222112222122221212121221122122111121112222112121111111111111111111", "positions_angstrom": [[7.07, 0.362, 13.424], [4.267, 9.809, 8.77], [2.265, 2.647, 10.56], [9.796, 2.349, 13.558], [0.891, 2.14, 11.475], [1.011, 0.326, 6.723], [6.202, 9.382, 6.85], [7.661, 0.14, 11.952], [4.406, 6.244, 7.192], [1.91, 1.123, 5.622], [3.037, 5.492, 7.582], [6.726, 3.792, 5.162], [10.164, 8.204, 6.61], [1.193, 6.682, 9.903], [9.278, 0.404, 11.774], [3.382, 10.094, 12.944], [8.565, 3.536, 11.468], [7.624, 4.59, 7.58], [2.478, 9.464, 10.488], [3.868, 4.828, 15.49], [2.335, 7.75, 12.212], [2.881, 1.378, 9.803], [8.337, 10.475, 7.84], [10.288, 6.881, 9.152], [7.386, 8.302, 8.889], [1.93, 3.776, 9.395], [7.552, 9.122, 11.358], [5.408, 3.419, 7.444], [9.9, 5.67, 8.146], [3.323, 8.993, 11.785], [4.507, 3.343, 15.8], [10.489, 1.35, 7.428], [3.357, 1.663, 6.148], [2.223, 6.501, 11.121], [8.288, 2.269, 6.509], [1.749, 5.26, 12.011], [3.756, 6.315, 10.571], [9.824, 5.336, 13.926], [7.676, 7.832, 10.394], [9.252, 4.658, 5.658], [2.946, 2.609, 7.429], [0.332, 9.541, 5.997], [6.577, 6.718, 10.829], [2.288, 4.052, 7.758], [7.985, 3.82, 6.19], [8.599, 2.178, 9.144], [7.711, 2.703, 10.399], [4.647, 9.438, 7.229], [2.845, 10.392, 9.239], [0.233, 6.815, 5.975], [1.908, 10.267, 7.947], [6.268, 4.406, 8.433], [8.918, 1.454, 7.747], [4.84, 5.424, 5.826], [9.987, 6.684, 14.832], [10.433, 8.205, 8.224], [4.811, 8.382, 11.649], [6.508, 3.69, 9.841], [7.622, 9.087, 7.504], [9.146, 7.095, 10.306], [4.16, 0.255, 6.376], [5.475, 5.844, 8.4], [-0.113, 1.195, 12.59], [4.175, 7.852, 6.982], [10.364, 5.351, 6.614], [8.543, 8.26, 6.451], [1.026, 4.237, 6.757], [5.09, 6.759, 11.485], [5.006, 5.864, 12.803], [4.233, 2.712, 5.232], [7.005, 1.365, 11.038], [5.255, 3.833, 5.847], [0.325, 6.102, 16.151], [6.279, 0.95, 23.449], [7.57, 2.347, 19.632], [6.282, 4.449, 23.459], [1.028, 0.948, 23.449], [9.79, 7.842, 19.907], [2.323, 9.69, 23.08], [7.395, 4.528, 19.578], [8.172, 6.29, 19.756], [9.049, 2.698, 21.69], [4.818, 0.836, 19.891], [3.765, 2.568, 17.042], [7.481, 0.27, 19.151], [8.72, 7.95, 23.501], [6.327, 6.196, 21.497], [3.992, 2.656, 19.065], [0.87, 9.806, 18.67], [6.324, 9.699, 21.492], [2.784, 5.768, 19.634], [9.918, 1.089, 19.929], [0.795, 2.241, 17.136], [2.828, 6.347, 17.779], [6.328, 2.706, 21.495], [4.431, 4.532, 19.904], [2.003, 0.503, 17.185], [1.076, 6.194, 21.497], [2.326, 2.693, 23.083], [6.28, 7.951, 23.45], [5.762, 9.562, 18.916], [10.175, 4.475, 19.958], [7.575, 9.696, 23.076], [3.796, 9.692, 21.69], [10.162, 0.947, 21.976], [7.576, 2.696, 23.08], [3.603, 9.897, 18.009], [7.576, 6.196, 23.082], [2.324, 6.191, 23.085], [10.161, 7.946, 21.976], [3.469, 7.944, 23.507], [1.88, 9.078, 14.47], [3.474, 4.442, 23.509], [2.005, 7.715, 19.645], [4.91, 7.944, 21.979], [6.056, 2.736, 18.483], [3.798, 6.194, 21.696], [9.277, 9.708, 19.224], [1.027, 7.943, 23.452], [10.164, 4.447, 21.98], [4.583, 8.286, 19.9], [2.663, 9.55, 19.758], [8.72, 0.944, 23.5], [9.047, 9.698, 21.684], [1.29, 9.212, 16.338], [3.468, 0.938, 23.503], [1.078, 2.703, 21.496], [2.791, 0.467, 15.328], [6.098, 3.426, 15.988], [2.153, 3.952, 19.094], [7.648, 7.623, 16.946], [4.915, 4.446, 21.983], [8.631, 3.876, 15.87], [0.449, 2.767, 19.136], [2.296, 1.37, 19.176], [3.8, 2.696, 21.696], [1.074, 9.694, 21.493], [8.724, 4.445, 23.503], [4.91, 0.944, 21.977], [9.216, 8.855, 17.461], [7.412, 4.275, 17.336], [1.031, 4.446, 23.458], [8.881, 2.88, 18.31], [9.048, 6.196, 21.693], [0.412, 7.805, 14.135], [5.198, 10.021, 14.806], [6.284, 6.048, 16.909], [8.672, 6.075, 17.868], [0.702, 7.695, 17.751], [7.236, 8.025, 19.141], [0.2, 3.87, 15.684], [3.554, 8.096, 14.953], [0.897, 0.232, 13.377], [4.365, 2.648, 14.307], [-0.062, 4.127, 12.406], [1.592, 3.486, 14.052], [3.273, 3.0, 11.769], [8.522, 7.285, 15.215], [3.4, 4.572, 13.32], [4.298, 6.722, 16.381], [6.031, 8.925, 16.95], [7.407, 2.946, 13.931], [2.63, 1.624, 13.531]]}, "run_times": ["melt and quench of 2 cells with the learned potential PET-MAD, 64 runs (163 atoms): 2,283 to 5,986 s each on 4 vCPUs (AMD EPYC, Intel Xeon).", "r²SCAN relaxation in VASP, 127 runs (163 atoms): 1,312 to 5,011 s each on 16 vCPUs (AMD EPYC, Intel Xeon).", "HSE06 single point in VASP, 4 runs (163 atoms): 970 to 1,998 s each on 16 vCPUs (AMD EPYC)."]}